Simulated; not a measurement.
{"formula": "Rb3CuMn2Cl9", "space_group": "C2/m", "property": "magnetic ground state among collinear orders", "method": {"name": "r²SCAN+U (U = 1.7 eV on Mn)", "program": "dft", "known_error": "On oxides and halides with a U in our tests, it told rightly whether a magnet has a net moment or is an antiferromagnet in 158 of 184, missed measured ordered moments by 0.3 μB on average, and gave an order to 10 of 11 that really have none. Its competing phases and elements may have used any of our builds. Put on one zero, their energies agreed within 0.13 meV per atom in nine of ten, but about one magnetic run in fifty ended in another state."}, "notes": ["The moments are spins alone, and a site's is that within a sphere whose radius is about 0.4 of its atom's shortest bond.", "A label such as Cl4 counts that element's sites, in the structure's order.", "r²SCAN binds monovalent Cu in halides too weakly against divalent Cu and the metal, by 0.3 to 0.5 eV for each Cu atom in our tests against measurement. So it makes the real CuCl, CuBr and CuI unstable, and halides with less Cu too stable."], "caution": "Some of these results are doubtful; see the notes after them.", "values": {"magnetic_order": "antiferromagnetic", "kind_of_order_is_decided_in_this_method": false, "net_moment_μB_per_formula_unit": 0.0, "site_moments_μB": {"Cu": [0.49, -0.49], "Mn": [4.36, -4.36], "Cl4": [0.04, -0.04]}, "list_of_orders": [{"order": "parallel spins on Mn with Cu opposed", "energy_meV_per_magnetic_atom": 0}, {"order": "spins opposed in all of the Mn–Mn pairs at 5.06 Å and none at 6.94 Å", "energy_meV_per_magnetic_atom": 13.0}, {"order": "spins opposed in 5/6 of the Mn–Mn pairs at 5.06 Å and 1/3 at 6.94 Å", "energy_meV_per_magnetic_atom": 40}, {"order": "the ground state's order (spins opposed in 2/3 of the Mn–Mn pairs at 5.06 Å and 2/3 at 6.94 Å)", "energy_meV_per_magnetic_atom": 60}]}, "structure": {"cell": {"a": 12.456, "b": 6.971, "c": 8.669, "beta": 92.15}, "sites": [["Rb", "2a", 0, 0, 0], ["Rb", "4i", 0.3298, 0, 0.6681], ["Cu", "2c", 0, 0, 0.5], ["Mn", "4i", 0.3374, 0, 0.1721], ["Cl", "2b", 0, 0.5, 0], ["Cl", "4e", 0.25, 0.25, 0], ["Cl", "4i", 0.185, 0, 0.3377], ["Cl", "8j", 0.0705, 0.2383, 0.6653]], "relaxed_in": "r²SCAN+U (U = 1.7 eV on Mn)", "starting_structure": "a calculated one from the Alexandria database"}, "ground_state": {"method": "r²SCAN+U", "program": "dft", "energy_above_hull_meV_per_atom": 6}, "notes_on_the_results": {"notes": ["The lowest orders lie so close that the rougher and the final runs rank them differently, so the kind of order isn't decided.", "By their coarse meshes of k-points, the list's energies can be several meV off.", "The crystal's relaxation began in space group P-3m1 with 15 atoms in the primitive cell, and didn't keep that symmetry.", "Spins are opposed in all of the Mn–Mn pairs at 5.03 Å and in none at 5.12 Å. The spins form alternating (010) layers, 3.5 Å apart. The pairs that Cl bridges at over 140° are Cu–Cl–Mn at 4.89 Å (174°) and 5.16 Å (174°), 2/3 opposed; and Mn–Cl–Mn at 5.03 Å (180°) and 5.12 Å (180°), 2/3 opposed.", "This is the lowest state found from ten collinear starts. The list's distances and energies, per Mn, are from rougher runs with fewer k-points, on the structure to which parallel spins first relaxed. With the two compared states relaxed and with the full k-points, this state lies 1.8 meV per Mn below the state whose large Mn spins are parallel. The list leaves out further states, from +65 up.", "This order ends lower than in the list, after a relaxation that strains the crystal by up to 3.3% and shifts atoms by up to 0.25 Å.", "Parallel spins gain 15.2 meV per Mn by a distortion that changes the crystal's symmetry, to which an opposed order led, and the comparison allows for that.", "The electrons with a U may settle in several states, and this is the lowest that a search found in this cell.", "The crystal has moments on Cu, which has no U, and in our tests on such compounds the gap in r²SCAN+U was typically a third of HSE06's."]}}